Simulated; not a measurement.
{"formula": "Cu2ZnSiS4", "space_group": "Pmn2_1", "property": "surface energy and band edges", "of": {"face": "(1 1 0)", "termination": "ZnS, with CuS at 0.35 Å beneath it as cut"}, "method": {"name": "r²SCAN on a slab, with HSE06 for the band edges that are marked so", "program": "dft", "known_error": "In our tests on ten faces, ionisation energies were on average 0.4 eV off in HSE06 and 0.8 in r²SCAN, and up to 1.1 and 1.7 too low (MgO), and seven faces' affinities 0.3 and 0.4 eV off on average, and up to 0.9 and 1.2; the surface energy is untested."}, "notes": ["The cut breaks 6.7 Cu–S (2.30 Å) and 3.4 Zn–S (2.36 Å) bonds per nm², for the two new faces together.", "The slab is bare and stoichiometric. A learned potential (PET-OMat) chose its cut and starting positions, from which r²SCAN relaxed it, with its middle held. A reconstruction may have been missed.", "The remaining notes are on the crystal's structure and ground state.", "r²SCAN puts Cu's and Ag's filled d levels too high, so such a compound's gap is typically 0.6 to 1.1 eV too narrow, and can close."], "structure": {"cell": {"a": 7.311, "b": 6.411, "c": 6.116}, "sites": [["Cu", "4b", 0.248, 0.1718, 0], ["Zn", "2a", 0, 0.3482, 0.4907], ["Si", "2a", 0, 0.6703, 0.9897], ["S", "2a", 0, 0.3554, 0.8739], ["S", "2a", 0, 0.6803, 0.3405], ["S", "4b", 0.2371, 0.8341, 0.8712]], "relaxed_in": "r²SCAN", "starting_structure": "a measured one from the Crystallography Open Database", "slab": {"atoms": 80, "thickness_A": 24.1, "surface_cell": {"a": 6.12, "b": 9.72, "gamma": 90.0}}}, "values": {"surface_energy_J_per_m2": 0.34, "ionisation_energy_eV": 4.99, "electron_affinity_eV": 3.2, "ionisation_energy_hse06_eV": 5.63, "electron_affinity_hse06_eV": 2.96, "gap_at_face_eV": 1.79, "tensile_surface_stress_averaged_over_directions_N_per_m": -0.2, "outer_atoms_move_out_from_slab_middle_A": {"S": 0.11, "Zn": -0.61}}, "ground_state": {"method": "r²SCAN", "program": "dft", "energy_above_hull_meV_per_atom": 0, "magnetic_order": "none"}, "run_times": {"this_property": ["The learned potential PET-OMat, first guess at the structure, which DFT may not use (16 atoms): 8 s on 4 vCPUs (Intel Xeon).", "The learned potential PET-OMat, screening and relaxations of candidate slabs, 3 runs (at most 128 atoms): from 49 s (1 face) to 4.9 min (14 faces) on 16 vCPUs, summing to 7.4 min.", "r²SCAN relaxation in a fixed cell, 6 runs (cell with vacuum): from 46 s (32 atoms, 9 k-points, 4 steps) to 31 min (144 atoms, 3 k-points, 7 steps) on 16 vCPUs (AMD EPYC), summing to 45 min.", "r²SCAN single point, 6 runs: from 8 s (16 atoms, 48 k-points) to 47 s (48 atoms, 4 k-points, cell with vacuum) on 4 vCPUs (AMD EPYC), summing to 2.4 min.", "r²SCAN single point, 6 runs (cell with vacuum): from 28 s (48 atoms, 12 k-points) to 7.8 min (144 atoms, 4 k-points) on 16 vCPUs (AMD EPYC), summing to 14 min.", "r²SCAN single point with band energies, 3 runs (cell with vacuum): from 3.0 min (48 atoms, 12 k-points, bands at 16 k-points) to 38 min (144 atoms, 4 k-points, bands at 10 k-points) on 16 vCPUs, summing to 45 min.", "r²SCAN single point with band energies, 2 runs (16 atoms, 36 k-points, bands at 1 k-point): 19 to 20 s each on 4 vCPUs (Intel Xeon).", "HSE06 single point with band energies (16 atoms, 36 k-points, bands at 1 k-point): 68 s on 16 vCPUs (AMD EPYC).", "HSE06 single point, 2 runs (4 k-points, cell with vacuum): 2.1 min (32 atoms) and 18 min (48 atoms) on 16 vCPUs (AMD EPYC).", "HSE06 single point (96 atoms, 2 k-points, cell with vacuum): 43 min on 32 vCPUs (Intel Xeon).", "Together these used 58 vCPU-hours.", "These runs were for 3 cuts of its faces together."]}}